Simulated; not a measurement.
{"formula": "CsDyZnTe3", "space_group": "Cmcm", "property": "relaxed structure and ground state", "method": {"name": "AM05", "program": "VASP 6.6.1", "in_general": "The crystal is relaxed with density functional theory in VASP, a plane-wave PAW code, using AM05, a GGA functional, with spin. DFT starts from a learned potential's guess (PET-MAD or PET-OMat) where that lies near the starting structure, and from the starting structure too where the guess goes far. A few collinear magnetic orders are tried wherever a moment survives, and the relaxation keeps the starting symmetry unless such an order lowers it. All this is at 0 K, for perfectly ordered crystals, without zero-point energy, spin–orbit coupling, a Hubbard U or long-range dispersion forces. VASP gives the energies, forces and stresses, and our own optimiser moves the atoms and the cell, with the stress corrected for the finite cutoff.", "caveats": ["Holding 4f in the core can leave false steps in formation energy against La and Lu, which keep it in the valence. We haven't measured them in AM05. A frozen 4f shell overstates the lanthanides' contraction. In our r²SCAN tests against measured cells, insulators' volumes were typically 2% too large with Pr or Nd and 1 to 2% too small with Dy to Tm, against 0.5% too large with Y, La or Lu.", "Spin–orbit coupling, which is left out, may narrow this gap. In our tests on 257 tellurides, pooled over methods from PBE and r²SCAN to hybrids and G₀W₀, it took 0.2 eV off the gap in the median, and up to 0.6.", "Our PAW files hold the 4f electrons of Dy in the core, as those of a trivalent ion, so its 4f moments and levels are left out unless a method treats that shell by name."]}, "notes": ["Dy is calculated as trivalent, with its 4f electrons held in the core, so their moment and levels are left out.", "Holding 4f in the core can leave false steps in formation energy against La and Lu, which keep it in the valence. We haven't measured them in AM05. A frozen 4f shell overstates the lanthanides' contraction. In our r²SCAN tests against measured cells, insulators' volumes were typically 2% too large with Pr or Nd and 1 to 2% too small with Dy to Tm, against 0.5% too large with Y, La or Lu."], "values": {"volume_Å3_per_atom": 36.16, "density_g_per_cm3": 5.69, "formation_energy_eV_per_atom": -1.068, "band_gap_eV": 1.31, "least_direct_gap_eV": 1.31, "magnetic_order_without_4f_moments": "none"}, "structure": {"cell": {"a": 4.365, "b": 17.221, "c": 11.545}, "sites": [["Cs", "4c", 0, 0.2511, 0.25], ["Dy", "4a", 0, 0, 0], ["Zn", "4c", 0, 0.5337, 0.25], ["Te", "4c", 0, 0.9389, 0.25], ["Te", "8f", 0, 0.3823, 0.5597]], "relaxed_in": "AM05", "starting_structure": "a measured one from the Crystallography Open Database", "before_relaxation": {"space_group": "Cmcm", "cell": {"a": 4.384, "b": 16.709, "c": 11.619}, "sites": [["Cs", "4c", 0, 0.2558, 0.25], ["Dy", "4a", 0, 0, 0], ["Zn", "4c", 0, 0.5395, 0.25], ["Te", "4c", 0, 0.9411, 0.25], ["Te", "8f", 0, 0.3773, 0.5566]]}}, "measured": ["Measured at 153 K: a = 4.384 Å, b = 16.709 Å and c = 11.619 Å (Yao et al., Inorganic Chemistry, 2004; COD 4312033). The relaxed volume is 2.0% larger. In the measured cell, the relaxed fractional coordinates put every atom within 0.10 Å of its measured place."], "notes_on_the_results": {"notes": ["Relaxed CsDyZnTe₃: space group Cmcm, 12 atoms in the primitive cell, 36.16 Å³ per atom, 5.69 g/cm³", "Neighbours: Cs has 8 Te (4 at 3.86, 2 at 3.90 and 2 at 4.23 Å). Dy has 6 Te (4 at 3.06 and 2 at 3.07 Å) [DyTe₆ octahedron]. Zn has 4 Te (2 at 2.63 and 2 at 2.73 Å) [ZnTe₄ tetrahedron, angles 106 to 113°]. Te1 has 2 Zn at 2.73 Å (106° apart), 2 Dy at 3.07 Å and 2 Cs at 3.90 Å. Te2 has 1 Zn at 2.63 Å, 2 Dy at 3.06 Å and 3 Cs (2 at 3.86 and 1 at 4.23 Å). The shortest Dy–Zn distance is 3.66 Å.", "Formation energy: −1.068 eV per atom, from bcc Cs (space group Im-3m), hcp Dy (space group P6_3/mmc), hcp Zn (space group P6_3/mmc) and trigonal Te (space group P3_121).", "Magnetism: no moments survive from a start with parallel spins. Dy's 4f moment is left out, since its 4f electrons are held in the core.", "Band gap (AM05): 1.31 eV, direct, at Γ. Spin–orbit coupling, which is left out, may narrow this gap. In our tests on 257 tellurides, pooled over methods from PBE and r²SCAN to hybrids and G₀W₀, it took 0.2 eV off the gap in the median, and up to 0.6."]}, "run_times": {"this_calculation": ["VASP, AM05 single point (12 atoms, 16 k-points, spin-polarised, light settings): 48 s on 16 vCPUs (AMD EPYC).", "The learned potential PET-OMat, finite-difference Hessian to precondition DFT's relaxation, 2 runs (12 atoms): 10 s each on 4 vCPUs (AMD EPYC).", "VASP, AM05 relaxation, 2 runs (12 atoms): 5.0 min (81 k-points, 3 steps) and 5.6 min (16 k-points, 4 steps) on 16 vCPUs (AMD EPYC).", "VASP, AM05 single point with band energies (12 atoms, 24 k-points, bands at 52 k-points): 2.0 min on 16 vCPUs (Intel Xeon).", "Together these used 3.6 vCPU-hours."]}}